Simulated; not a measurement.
{"title": "The resistivity that dilute Pt adds to RuAl", "method": "Plane-wave PAW DFT in our DFT code, at 570 eV with a Fermi–Dirac smearing of 0.1 eV. In a small cell of 64 sites, r²SCAN relaxed each defect from one or more shaken starts with no symmetry, and the lowest end was searched for lower electronic and magnetic states in each functional but LAK, which is run without spin, and only where r²SCAN finds no moment. A moment that gains under 0.01 eV is dropped. That form, and up to two within 0.2 eV of it, were then relaxed with their symmetry held in a large cell of 216 sites at the crystal's own lattice, which chose between them. The resistivity is that of a lone defect in the infinite metal, to all orders in the large cell's self-consistent potential (on 4×4×4 k-points), and is averaged over its equivalent sites and orientations. One at.% is one defect for each 100 of the crystal's atoms. PBEsol, RPBE and LAK take the same structure, scaled to their own volume of the crystal. It's the cold, dilute limit, with no phonons, clusters or Kondo effect, and with no spin–orbit coupling unless that is named.", "our tests": "In our r²SCAN tests on about ten symmetric defects in six good metals, a denser mesh or a smearing of 0.04 eV changed the resistivity by at most 2%, and a cell of half the size by at most 4% (or 5% for one very weak scatterer). On 28 impurities' places, about twice as many fresh starts of the same kinds found nothing lower by more than about 0.01 eV, but other kinds of start often did. The functionals' spread is no bound on the error. Where H, B, C, N, O, F, P, S, Cl or Ar stands for a host atom, it was also searched from farther off that site. That found a lower form or pair at about one site in five, as their records say. Other guests had that search only in a few roomy hosts. About 600 of the searched sites also had a wider search in VASP, which led to a still lower form or pair at about 4% of them, so some of the rest probably have one too.", "lab check": "This method passed its lab check on elemental metals. The main method differed from the measured residual resistivities of 67 solutes and vacancies, in 12 elemental metals, by 30% on average, where our limit for passing is 35%. The 6 vacancies were off by a factor of 1.6 on average (5 too high), and the 12 solutes in cobalt by a factor of 1.6 on average (11 too low). The worst was a magnetic solute, too low by a factor of 4.9 in r²SCAN, but within a quarter in three other functionals. The main method differed from 6 less certain values, among them Ru's only two, by a factor of 2.3 on average. We found no measurement for Rh, Ir or a compound.", "host": {"formula": "RuAl", "structure": "CsCl type", "space group": "Pm-3m (221)", "a, b and c in r²SCAN, Å": [2.984, 2.984, 2.984]}, "defects": [{"defect": "Pt on the Ru site", "the added resistivity in the dilute limit, in µΩ·cm per at.%, as a mean over directions": {"r²SCAN": 1.32, "PBEsol": 1.3, "RPBE": 1.39, "LAK": 1.37}, "the methods' range, as % of their mean": 7, "that resistivity from the small cell, in r²SCAN": {"relaxed": 1.25, "with the host's atoms left on their sites": 1.39, "relaxed, with spin–orbit coupling": 1.32}, "the relaxed defect, in r²SCAN": {"nearest atoms' distances from it, Å (and those of their sites in the perfect crystal)": ["8 Al at 2.63 (2.58)", "6 Ru at 2.97 (2.98)"], "largest move of a host atom, Å": 0.05, "swelling of the crystal at a fixed number of sites, Å³, from the stress": 1.0, "Bader charge, e": -2.29, "host atoms' median Bader charges, e": {"Ru": -2.11, "Al": 2.12}}, "search": {"starts": 1}}, {"defect": "Pt on the Al site", "the added resistivity in the dilute limit, in µΩ·cm per at.%, as a mean over directions": {"r²SCAN": 6.91, "PBEsol": 6.95, "RPBE": 7.08, "LAK": 6.95}, "the methods' range, as % of their mean": 2, "that resistivity from the small cell, in r²SCAN": {"relaxed": 6.84, "with the host's atoms left on their sites": 6.72, "relaxed, with spin–orbit coupling": 7.04}, "the relaxed defect, in r²SCAN": {"nearest atoms' distances from it, Å (and those of their sites in the perfect crystal)": ["8 Ru at 2.61 (2.58)", "6 Al at 2.98 (2.98)"], "largest move of a host atom, Å": 0.03, "swelling of the crystal at a fixed number of sites, Å³, from the stress": 3.5, "Bader charge, e": -0.66, "host atoms' median Bader charges, e": {"Ru": -2.11, "Al": 2.12}}, "search": {"starts": 1}, "doubts": ["Some of these results are doubtful; see the notes after them."], "notes_on_the_results": {"doubts": ["In r²SCAN it lies 1.4 eV above two separate defects, Pt on the Ru site and Ru on the Al site, so it's probably only metastable against parting into those."]}}], "where it sits": {"about": "Each place's energy over the lowest one's, in eV, with any host atom that it replaces returned to the crystal. Vibrations are left out, and this doesn't say how much dissolves. The energies depend on the host's chemical potentials, and are given at the two outer bounds, where one of its own point defects costs nothing. A compound that forms a second phase first can stop an eV or more short of either. A functional is left out if those defects lack it, or if in it they would form by themselves. A place that is lowest at both bounds is lowest at any composition, and otherwise these don't settle it.", "at the bound that is rich in Ru": {"on the Ru site": {"r²SCAN": 0.0, "PBEsol": 0.0, "RPBE": 0.0}, "on the Al site": {"r²SCAN": 1.44, "PBEsol": 0.97, "RPBE": 1.02}}, "at the bound that is rich in Al": {"on the Ru site": {"r²SCAN": 0.0, "PBEsol": 0.0, "RPBE": 0.0}, "on the Al site": {"r²SCAN": 3.34, "PBEsol": 3.24, "RPBE": 3.1}}, "halfway between those": {"on the Ru site": {"r²SCAN": 0.0, "PBEsol": 0.0, "RPBE": 0.0}, "on the Al site": {"r²SCAN": 2.39, "PBEsol": 2.1, "RPBE": 2.06}}}, "series": ["The resistivity of Pt in place of an atom in conductors for wiring", "The resistivity of foreign atoms on the Ru site of RuAl", "The resistivity of foreign atoms on the Al site of RuAl"], "structures, in r²SCAN": {"crystal": {"primitive vectors, Å": [[2.9836, 0.0, 0.0], [0.0, 2.9836, 0.0], [0.0, 0.0, 2.9836]], "atoms, Å": ["Ru 0 0 0", "Al 1.4918 1.4918 1.4918"], "supercell, in primitive vectors": [[3, 3, 3], [-3, 3, -3], [-3, -3, 3]]}, "Pt on the Ru site": {"place in the crystal, Å": [0.0, 0.0, 0.0], "nearest atoms, from there": ["Pt 0 0 0", "Al 1.518 -1.518 -1.518", "Al -1.518 1.518 1.518", "Al 1.518 1.518 1.518", "Al 1.518 1.518 -1.518", "Al 1.518 -1.518 1.518", "Al -1.518 -1.518 -1.518", "Al -1.518 -1.518 1.518", "Al -1.518 1.518 -1.518", "Ru 2.966 0 0", "Ru -2.966 0 0", "Ru 0 0 2.966", "Ru 0 0 -2.966", "Ru 0 2.966 0", "Ru 0 -2.966 0", "Ru 0 2.986 -2.986", "Ru 0 -2.986 2.986", "Ru 0 -2.986 -2.986", "Ru 2.986 2.986 0", "Ru 2.986 -2.986 0", "Ru 2.986 0 2.986", "Ru 2.986 0 -2.986", "Ru -2.986 0 2.986", "Ru -2.986 2.986 0", "Ru 0 2.986 2.986", "Ru -2.986 -2.986 0", "Ru -2.986 0 -2.986"]}, "Pt on the Al site": {"place in the crystal, Å": [1.492, 1.492, 1.492], "nearest atoms, from there": ["Pt 0 0 0", "Ru 1.509 -1.509 -1.509", "Ru 1.509 1.509 -1.509", "Ru 1.509 -1.509 1.509", "Ru -1.509 -1.509 -1.509", "Ru -1.509 -1.509 1.509", "Ru -1.509 1.509 -1.509", "Ru -1.509 1.509 1.509", "Ru 1.509 1.509 1.509", "Al 2.979 0 0", "Al -2.979 0 0", "Al 0 0 2.979", "Al 0 0 -2.979", "Al 0 2.979 0", "Al 0 -2.979 0", "Al 0 2.991 -2.991", "Al 0 -2.991 2.991", "Al 0 -2.991 -2.991", "Al 2.991 2.991 0", "Al 2.991 -2.991 0", "Al 2.991 0 2.991", "Al 2.991 0 -2.991", "Al -2.991 0 2.991", "Al -2.991 2.991 0", "Al 0 2.991 2.991", "Al -2.991 -2.991 0", "Al -2.991 0 -2.991"]}}, "run_times": ["r²SCAN relaxation of the perfect crystal in our DFT code (2 atoms): 7 s on 8 vCPUs (AMD EPYC).", "r²SCAN relaxations from several starts, without symmetry, in our DFT code, 2 runs (64 atoms): 521 to 657 s each on 16 vCPUs (Intel Xeon 6975P-C, Intel Xeon Platinum 8375C).", "r²SCAN search for lower electronic states in our DFT code, 2 runs (64 atoms): 186 to 197 s each on 16 vCPUs (AMD EPYC).", "PBEsol stresses of the perfect crystal, for its volume, in our DFT code (2 atoms): 9 s on 8 vCPUs (AMD EPYC).", "PBEsol search for lower electronic states in our DFT code, 2 runs (64 atoms): 81 to 134 s each on 16 vCPUs (AMD EPYC, Intel Xeon 6975P-C).", "RPBE stresses of the perfect crystal, for its volume, in our DFT code (2 atoms): 11 s on 8 vCPUs (AMD EPYC).", "RPBE search for lower electronic states in our DFT code, 2 runs (64 atoms): 143 to 147 s each on 16 vCPUs (Intel Xeon, Intel Xeon Platinum 8488C).", "r²SCAN relaxation in our DFT code, 2 runs (216 atoms): 63 to 207 s each on 16 vCPUs (AMD EPYC, Intel Xeon Platinum 8488C).", "r²SCAN residual resistivity in our DFT code, 6 runs (64 to 216 atoms): 36 to 506 s each on 16 vCPUs (AMD EPYC, Intel Xeon, Intel Xeon 6975P-C).", "PBEsol residual resistivity in our DFT code, 2 runs (216 atoms): 192 to 643 s each on 16 vCPUs (AMD EPYC, Intel Xeon).", "RPBE residual resistivity in our DFT code, 2 runs (216 atoms): 368 to 588 s each on 16 vCPUs (Intel Xeon).", "LAK stresses of the perfect crystal, for its volume, in our DFT code (2 atoms): 10 s on 8 vCPUs (AMD EPYC).", "LAK residual resistivity in our DFT code, 2 runs (216 atoms): 194 to 218 s each on 16 vCPUs (AMD EPYC, AMD EPYC 9R45).", "r²SCAN+SOC residual resistivity in our DFT code, 2 runs (64 atoms): 177 to 325 s each on 16 vCPUs (AMD EPYC, Intel Xeon 6975P-C).", "r²SCAN single point on the perfect supercell in our DFT code, 2 runs (64 to 216 atoms): 7 to 30 s each on 16 vCPUs (AMD EPYC).", "PBEsol single point on the perfect supercell in our DFT code (216 atoms): 22 s on 16 vCPUs (AMD EPYC).", "RPBE single point on the perfect supercell in our DFT code (216 atoms): 27 s on 16 vCPUs (AMD EPYC).", "r²SCAN stresses of the perfect crystal, for its volume, in our DFT code (2 atoms): 10 s on 8 vCPUs (AMD EPYC)."]}